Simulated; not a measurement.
{"formula": "NiPt3Ga", "space_group": "Cmcm", "property": "electric field gradients and quadrupole couplings", "method": {"name": "r²SCAN", "program": "our DFT code", "known_error": "These runs use our DFT code's usual PAW data, as the ground state did."}, "notes": ["The gradients are for atoms at rest. Vzz is the tensor's principal value of largest size. A coupling is the size of eQVzz/h, for the isotope's tabulated quadrupole moment Q (Stone, IAEA, INDC(NDS)-0833, 2021). A site's number counts its element's sites in the structure's order.", "Spin–orbit coupling is left out, which can move the gradients at and beside Pt. In our tests it moved some heavy elements' by next to nothing, and Bi's in Bi₂Se₃ by over half.", "The gradients are those of the magnetic state, whose order, uneven filling of the orbitals or slight distortion can give a site a gradient or an asymmetry that the structure's symmetry forbids. Where it makes a site's atoms differ, the largest is given. An NQR line leaves out the hyperfine field of that order, which would split it.", "The remaining notes are on the crystal's structure and ground state.", "r²SCAN can give a metal moments that are too large, or that the real one lacks, and can choose the wrong order."], "caution": "Some of these results are doubtful; see the notes after them.", "structure": {"cell": {"a": 3.939, "b": 18.175, "c": 3.934}, "sites": [["Ni", "4c", 0, 0.1521, 0.25], ["Pt", "4c", 0, 0.558, 0.25], ["Pt", "4c", 0, 0.7495, 0.25], ["Pt", "4c", 0, 0.9438, 0.25], ["Ga", "4c", 0, 0.3491, 0.25]], "relaxed_in": "r²SCAN", "starting_structure": "a calculated one from the Alexandria database"}, "values": {"sites": {"Ni": {"Vzz_1e21_V_per_m2": -6.25, "asymmetry": 0.05, "isotope": "61Ni", "quadrupole_coupling_size_MHz": 24.5, "highest_NQR_line_MHz": 12.3}, "Pt1": {"Vzz_1e21_V_per_m2": 7.12, "asymmetry": 0.59, "Vzz_axis": "along b"}, "Pt2": {"Vzz_1e21_V_per_m2": 14.8, "asymmetry": 0.01, "Vzz_axis": "along b"}, "Pt3": {"Vzz_1e21_V_per_m2": -5.61, "asymmetry": 0.9, "Vzz_axis": "along c"}, "Ga": {"Vzz_1e21_V_per_m2": -2.12, "asymmetry": 0.45, "isotope": "69Ga", "quadrupole_coupling_size_MHz": 8.77, "highest_NQR_line_MHz": 4.53}}}, "ground_state": {"method": "r²SCAN", "program": "our DFT code", "energy_above_hull_meV_per_atom": 5, "magnetic_order": "ferromagnetic"}, "notes_on_the_results": {"notes": ["By Löwdin's projections in our DFT code, Pt1's d orbitals hold 9.02 electrons, and dxy + dx²−y² − (dxz + dyz)/2 − dz² is −0.04, with z along the axis of Vzz; Pt2's d orbitals hold 9.04 electrons, and dxy + dx²−y² − (dxz + dyz)/2 − dz² is −0.06, with z along the axis of Vzz; Pt3's d orbitals hold 9.02 electrons, and dxy + dx²−y² − (dxz + dyz)/2 − dz² is +0.02, with z along the axis of Vzz. These counts move charge from anions to cations, so they compare only between sites with like neighbours, and to about 0.03 electron. A positive imbalance makes Vzz more positive, but uneven p orbitals, which aren't counted, often outweigh it.", "The gradient at Pt1, Pt2 and Pt3 is what is left of large parts that cancel.", "The gradient at Ni is less sure than the known error says. In our repeats of gradients over 0.3 × 10²¹ V/m² that passed our other checks, our DFT code's and VASP's sizes differed by over a quarter at 17 of 48 sites of Ni, against 4% of the sites of most other elements.", "At Ni and Ga, a coarser mesh of k-points may change the gradient by up to a quarter, or by 0.04 × 10²¹ V/m² where it is small.", "We haven't compared a gradient at Pt1, Pt2 and Pt3 with measurement, so the known error doesn't cover it.", "Where the asymmetry is near 1, Vzz's sign and axis say little."]}, "run_times": {"this_property": ["Our DFT code, r²SCAN single point with electric field gradients (10 atoms, 2,700 k-points, spin-polarised): 69 s on 16 vCPUs (Intel Xeon).", "Our DFT code, r²SCAN single point with electric field gradients on a coarser k-mesh as a check (10 atoms, 1,404 k-points, spin-polarised): 41 s on 16 vCPUs (Intel Xeon).", "Our DFT code, r²SCAN single point (10 atoms, 1,536 k-points, spin-polarised): 86 s on 16 vCPUs (AMD EPYC).", "Together these used 52 vCPU-minutes."]}}